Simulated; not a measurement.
{"formula": "Ag4CdSi2S7", "space_group": "Cc", "property": "point defect", "of": {"defect": "Ag on Cd's site"}, "method": {"name": "DD-RSH-CAM supercell at one k-point, with the atoms held where r²SCAN left them after a search in PBEsol, and corrected for its size", "program": "VASP 6.6.1, with our DFT code for the band gap and the permittivities, and pydefect 0.10.1 for the correction"}, "notes": ["Charges from +1 to −3 were calculated, in a supercell of 84 atoms whose images lie 10.6 Å apart. There, at one mean-value k-point, away from Γ, VASP relaxed 17 defect structures with PBEsol, and then, with r²SCAN, the best at each charge that the defect held. A relaxation stops, often at its first step in the second functional, once it is predicted to gain under 4 meV more in the first or 8 meV in the second, and that gain is counted. One that runs out of steps may have up to 50 meV left. The size correction (after Kumagai and Oba) uses a static permittivity of 9.4 to 9.5 by axis.", "VASP then ran DD-RSH-CAM on three of the defect's structures and on the perfect cell, with the atoms held. Those are the states that were stable in r²SCAN or might become so, with any other spin that lay lowest in PBEsol but that neither of the two could hold, and the hybrid hasn't tested any other charge. The valence-band top is the perfect cell's highest level, moved by r²SCAN's step from its k-point to the true top, and the gap of 2.9 eV is DD-RSH-CAM's by our DFT code. DD-RSH-CAM's share of exact exchange falls from 100% at short range to 17% at long range, which is the inverse of the crystal's electronic permittivity, and is half way between at 0.4 Å.", "The remaining notes are on the crystal's structure and ground state.", "r²SCAN puts Cu's and Ag's filled d levels too high, so such a compound's gap is typically 0.6 to 1.1 eV too narrow, and can close."], "caution": "Some of these results are doubtful; see the notes after them.", "values": {"stable_charges": null, "transition_levels": null}, "structure": {"cell": {"a": 17.219, "b": 6.712, "c": 10.566, "beta": 93.35}, "sites": [["Ag", "4a", 0, 0.1034, 0], ["Ag", "4a", 0.0675, 0.2875, 0.3618], ["Ag", "4a", 0.219, 0.3033, 0.077], ["Ag", "4a", 0.2705, 0.1688, 0.46], ["Cd", "4a", 0.426, 0.1659, 0.1719], ["Si", "4a", 0.1362, 0.1856, 0.7157], ["Si", "4a", 0.3457, 0.3276, 0.7883], ["S", "4a", 0.0475, 0.3237, 0.8185], ["S", "4a", 0.1088, 0.1121, 0.1717], ["S", "4a", 0.1591, 0.3472, 0.5535], ["S", "4a", 0.2416, 0.1769, 0.8528], ["S", "4a", 0.3173, 0.3661, 0.2633], ["S", "4a", 0.3861, 0.1952, 0.6218], ["S", "4a", 0.4312, 0.2795, 0.9381]], "relaxed_in": "r²SCAN", "starting_structure": "a guess, made by putting other elements into another crystal's structure, and relaxing or resizing it with learned potentials"}, "ground_state": {"method": "r²SCAN", "program": "our DFT code", "energy_above_hull_meV_per_atom": 5, "magnetic_order": "none"}, "notes_on_the_results": {"notes": ["Its levels in DD-RSH-CAM aren't settled, since at a charge of 0 a carrier has a wide orbital, which in so small a cell gains up to 0.2 eV too much by exchange with itself.", "Counting from the valence-band top, the study from r²SCAN's energies, in HSE06's gap of 2.4 eV, has (0/−1) not settled.", "These further numbers aren't settled. By DD-RSH-CAM's own states, at +1, 0 and −1, (+1/0) lies 0.14 eV above the valence-band top, and (0/−1) lies 0.31 eV above the valence-band top. The energy of a hole in a wide orbital depends on the cell. At its one k-point, the perfect crystal's highest filled level lies 0.18 eV below the valence-band top, and the hole gains up to 0.25 eV by exchange with itself."], "on_the_method": {"known_error": "This sort of defect wasn't checked systematically, but donors' levels deeper than 0.1 eV were 0.4 eV from measured ones on average, and anion vacancies' 0.2 eV."}}, "run_times": {"this_property": ["Our DFT code, r²SCAN DFPT permittivity and Born charges with their ground state (28 atoms, 24 k-points, further k-points of its own for the field's response): 2.7 min on 16 vCPUs (AMD EPYC).", "Our DFT code, RPA@r²SCAN dielectric matrix at one q-point with its ground state (28 atoms, 3 k-points, 2,543 empty bands, 100 eV screening cutoff): 9.4 min on 16 vCPUs (AMD EPYC).", "Our DFT code, DD-RSH-CAM single point (28 atoms, 30 k-points): 5.3 min on 32 vCPUs (AMD EPYC).", "Our DFT code, DD-RSH-CAM's screened stand-in single point with band energies (28 atoms, 30 k-points, bands at 2 k-points): 7.7 min on 32 vCPUs (AMD EPYC).", "Our DFT code, r²SCAN single point (28 atoms, 24 k-points): 44 s on 4 vCPUs (AMD EPYC).", "Our DFT code, HSE06 single point with band energies (28 atoms, 30 k-points, bands at 2 k-points): 7.4 min on 32 vCPUs (AMD EPYC).", "Our DFT code, r²SCAN single point with band energies (28 atoms, 36 k-points, bands at 4 k-points): 16 s on 16 vCPUs (AMD EPYC).", "Our DFT code, r²SCAN DFPT Γ-point phonons, permittivity and Born charges with their ground state (28 atoms, 24 k-points, further k-points of its own for the field's response): 5.5 min on 16 vCPUs (AMD EPYC).", "pydefect, finite-size charge corrections, 24 runs: 2 to 3 s each on 4 vCPUs, summing to 51 s.", "Its runs, timed or not, include those on the perfect crystal, and the semilocal search for the defect's structures."]}}